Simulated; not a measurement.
{"formula": "BaP10", "space_group": "Cmc2_1", "property": "Raman spectrum", "method": {"name": "harmonic modes at Γ, from force constants, Born charges and Raman tensors by perturbation theory in r²SCAN, with Placzek's formula for a powder's areas at 532 nm and 300 K, off resonance", "program": "The DFT code, with our own scripts for the modes, their symmetries and their areas", "known_error": "In our tests on 40 insulators, half of 110 measured Raman lines were met within 1.4%, and nine in ten within 7%; the line of largest area was the one that is measured strongest in 8 of 10 crystals (whose spectra we took from memory), and no efficiency was set against a measured one."}, "notes": ["Strongest means of largest area. Widths aren't calculated, and a narrow line may stand taller.", "Only a few kinds of bond are examined in naming a mode's motion, so it may also stretch others.", "Polar modes are given at their transverse frequencies, with only the Raman area that is scattered within about 15 cm⁻¹ of those. Their longitudinal and oblique waves scatter at other frequencies, and are left out of the lines, the total and the shares.", "Stability away from Γ wasn't calculated.", "The remaining notes are on the crystal's structure and ground state.", "The gap in r²SCAN is typically 20 to 30% too narrow, by our tests."], "caution": "Some of these results are doubtful; see the notes after them.", "values": {"lines_allowed_by_symmetry": 63, "strongest_line_cm-1": 382, "strongest_line_percent_of_area": 19, "strongest_line_efficiency_1e-9_per_cm_per_sr": 2700, "total_efficiency_1e-9_per_cm_per_sr": 15000, "lines": [{"frequency_cm-1": 43, "symmetry": "A2", "area_percent_of_strongest": null, "kinetic_energy_and_motion": "Ba 86%"}, {"frequency_cm-1": 48, "symmetry": "A1", "area_percent_of_strongest": null, "kinetic_energy_and_motion": "Ba 57%, P 43%"}, {"frequency_cm-1": 57, "symmetry": "B1", "area_percent_of_strongest": 3, "kinetic_energy_and_motion": "Ba 68%, P 32%"}, {"frequency_cm-1": 60, "symmetry": "B2", "area_percent_of_strongest": 1, "kinetic_energy_and_motion": "Ba 94%"}, {"frequency_cm-1": 62, "symmetry": "A1", "area_percent_of_strongest": 7, "kinetic_energy_and_motion": "P 53%, Ba 47%"}, {"frequency_cm-1": 69, "symmetry": "A2", "area_percent_of_strongest": "<1", "kinetic_energy_and_motion": "P 88%"}, {"frequency_cm-1": 84, "symmetry": "B2", "area_percent_of_strongest": "<1", "kinetic_energy_and_motion": "P 95%"}, {"frequency_cm-1": 88, "symmetry": "A1", "area_percent_of_strongest": 13, "kinetic_energy_and_motion": "P 86%"}, {"frequency_cm-1": 97, "symmetry": "A1", "area_percent_of_strongest": 7, "kinetic_energy_and_motion": "P 58%, Ba 42%"}, {"frequency_cm-1": 98, "symmetry": "B2", "area_percent_of_strongest": "<1", "kinetic_energy_and_motion": "Ba 62%, P 38%"}, {"frequency_cm-1": 109, "symmetry": "B2", "area_percent_of_strongest": "<1", "kinetic_energy_and_motion": "P 95%"}, {"frequency_cm-1": 119, "symmetry": "A2", "area_percent_of_strongest": 7, "kinetic_energy_and_motion": "P 99%"}, {"frequency_cm-1": 120, "symmetry": "B1", "area_percent_of_strongest": 65, "kinetic_energy_and_motion": "P 100%"}, {"frequency_cm-1": 127, "symmetry": "A2", "area_percent_of_strongest": 2, "kinetic_energy_and_motion": "P 100%"}, {"frequency_cm-1": 135, "symmetry": "B1", "area_percent_of_strongest": 7, "kinetic_energy_and_motion": "P 100%"}, {"frequency_cm-1": 136, "symmetry": "A1", "area_percent_of_strongest": 14, "kinetic_energy_and_motion": "P 94%"}, {"frequency_cm-1": 141, "symmetry": "A2", "area_percent_of_strongest": "<1", "kinetic_energy_and_motion": "P 100%"}, {"frequency_cm-1": 152, "symmetry": "B2", "area_percent_of_strongest": 9, "kinetic_energy_and_motion": "P 100%"}, {"frequency_cm-1": 159, "symmetry": "B1", "area_percent_of_strongest": "<1", "kinetic_energy_and_motion": "P 100%"}, {"frequency_cm-1": 162, "symmetry": "B2", "area_percent_of_strongest": "<1", "kinetic_energy_and_motion": "P 98%"}, {"frequency_cm-1": 177, "symmetry": "B1", "area_percent_of_strongest": 3, "kinetic_energy_and_motion": "P 100%"}, {"frequency_cm-1": 178, "symmetry": "A1", "area_percent_of_strongest": 12, "kinetic_energy_and_motion": "P 98%"}, {"frequency_cm-1": 182, "symmetry": "B2", "area_percent_of_strongest": 1, "kinetic_energy_and_motion": "P 100%"}, {"frequency_cm-1": 185, "symmetry": "A2", "area_percent_of_strongest": 1, "kinetic_energy_and_motion": "P 100%"}, {"frequency_cm-1": 202, "symmetry": "A1", "area_percent_of_strongest": 12, "kinetic_energy_and_motion": "P 99%"}, {"frequency_cm-1": 219, "symmetry": "A1", "area_percent_of_strongest": 6, "kinetic_energy_and_motion": "P 100%"}, {"frequency_cm-1": 236, "symmetry": "B2", "area_percent_of_strongest": 2, "kinetic_energy_and_motion": "P 100%"}, {"frequency_cm-1": 247, "symmetry": "B1", "area_percent_of_strongest": 2, "kinetic_energy_and_motion": "P 100%"}, {"frequency_cm-1": 251, "symmetry": "A2", "area_percent_of_strongest": 1, "kinetic_energy_and_motion": "P 99%"}, {"frequency_cm-1": 263, "symmetry": "B1", "area_percent_of_strongest": "<1", "kinetic_energy_and_motion": "P 100%"}, {"frequency_cm-1": 265, "symmetry": "A2", "area_percent_of_strongest": "<1", "kinetic_energy_and_motion": "P 100%"}, {"frequency_cm-1": 292, "symmetry": "B2", "area_percent_of_strongest": "<1", "kinetic_energy_and_motion": "P 100%"}, {"frequency_cm-1": 295, "symmetry": "B2", "area_percent_of_strongest": 3, "kinetic_energy_and_motion": "P 100%"}, {"frequency_cm-1": 298, "symmetry": "A1", "area_percent_of_strongest": 8, "kinetic_energy_and_motion": "P 100%"}, {"frequency_cm-1": 301, "symmetry": "A1", "area_percent_of_strongest": 16, "kinetic_energy_and_motion": "P 100%"}, {"frequency_cm-1": 380, "symmetry": "B2", "area_percent_of_strongest": 4, "kinetic_energy_and_motion": "P 100%; stretches P–P"}, {"frequency_cm-1": 380, "symmetry": "B1", "area_percent_of_strongest": 1, "kinetic_energy_and_motion": "P 100%; stretches P–P"}, {"frequency_cm-1": 382, "symmetry": "A2", "area_percent_of_strongest": "<1", "kinetic_energy_and_motion": "P 100%; stretches P–P"}, {"frequency_cm-1": 382, "symmetry": "A1", "area_percent_of_strongest": 100, "kinetic_energy_and_motion": "P 100%; stretches P–P"}, {"frequency_cm-1": 397, "symmetry": "A2", "area_percent_of_strongest": 1, "kinetic_energy_and_motion": "P 100%; stretches P–P"}, {"frequency_cm-1": 399, "symmetry": "B1", "area_percent_of_strongest": 1, "kinetic_energy_and_motion": "P 100%; stretches P–P"}, {"frequency_cm-1": 399, "symmetry": "A1", "area_percent_of_strongest": 14, "kinetic_energy_and_motion": "P 100%; stretches P–P"}, {"frequency_cm-1": 403, "symmetry": "A1", "area_percent_of_strongest": 2, "kinetic_energy_and_motion": "P 100%; stretches P–P"}, {"frequency_cm-1": 403, "symmetry": "B2", "area_percent_of_strongest": 3, "kinetic_energy_and_motion": "P 100%; stretches P–P"}, {"frequency_cm-1": 405, "symmetry": "B2", "area_percent_of_strongest": "<1", "kinetic_energy_and_motion": "P 100%; stretches P–P"}, {"frequency_cm-1": 417, "symmetry": "A1", "area_percent_of_strongest": 21, "kinetic_energy_and_motion": "P 100%; stretches P–P"}, {"frequency_cm-1": 417, "symmetry": "A2", "area_percent_of_strongest": "<1", "kinetic_energy_and_motion": "P 100%; stretches P–P"}, {"frequency_cm-1": 419, "symmetry": "B2", "area_percent_of_strongest": 2, "kinetic_energy_and_motion": "P 100%; stretches P–P"}, {"frequency_cm-1": 419, "symmetry": "B1", "area_percent_of_strongest": "<1", "kinetic_energy_and_motion": "P 100%; stretches P–P"}, {"frequency_cm-1": 424, "symmetry": "A1", "area_percent_of_strongest": 30, "kinetic_energy_and_motion": "P 100%; stretches P–P"}, {"frequency_cm-1": 430, "symmetry": "B1", "area_percent_of_strongest": 3, "kinetic_energy_and_motion": "P 100%; stretches P–P"}, {"frequency_cm-1": 433, "symmetry": "A2", "area_percent_of_strongest": 1, "kinetic_energy_and_motion": "P 100%; stretches P–P"}, {"frequency_cm-1": 434, "symmetry": "B2", "area_percent_of_strongest": "<1", "kinetic_energy_and_motion": "P 100%; stretches P–P"}, {"frequency_cm-1": 447, "symmetry": "B2", "area_percent_of_strongest": 5, "kinetic_energy_and_motion": "P 100%; stretches P–P"}, {"frequency_cm-1": 451, "symmetry": "A1", "area_percent_of_strongest": 95, "kinetic_energy_and_motion": "P 100%; stretches P–P"}, {"frequency_cm-1": 452, "symmetry": "A2", "area_percent_of_strongest": "<1", "kinetic_energy_and_motion": "P 100%; stretches P–P"}, {"frequency_cm-1": 454, "symmetry": "B1", "area_percent_of_strongest": 3, "kinetic_energy_and_motion": "P 100%; stretches P–P"}, {"frequency_cm-1": 458, "symmetry": "A1", "area_percent_of_strongest": 27, "kinetic_energy_and_motion": "P 100%; stretches P–P"}, {"frequency_cm-1": 461, "symmetry": "B2", "area_percent_of_strongest": 2, "kinetic_energy_and_motion": "P 100%; stretches P–P"}, {"frequency_cm-1": 471, "symmetry": "B2", "area_percent_of_strongest": 1, "kinetic_energy_and_motion": "P 100%; stretches P–P"}, {"frequency_cm-1": 478, "symmetry": "A1", "area_percent_of_strongest": 8, "kinetic_energy_and_motion": "P 100%; stretches P–P"}, {"frequency_cm-1": 482, "symmetry": "A1", "area_percent_of_strongest": 2, "kinetic_energy_and_motion": "P 100%; stretches P–P"}, {"frequency_cm-1": 484, "symmetry": "B2", "area_percent_of_strongest": "<1", "kinetic_energy_and_motion": "P 100%; stretches P–P"}], "optical_modes_by_where_symmetry_allows_them": {"Raman": "13A2", "Raman and infrared": "19A1 + 12B1 + 19B2"}, "mean_electronic_permittivity": 8.72}, "structure": {"cell": {"a": 6.485, "b": 12.864, "c": 12.119}, "sites": [["Ba", "4a", 0, 0.1868, 0], ["P", "4a", 0, 0.0682, 0.4482], ["P", "4a", 0, 0.0907, 0.726], ["P", "4a", 0, 0.1879, 0.5779], ["P", "4a", 0, 0.3901, 0.4005], ["P", "4a", 0, 0.4087, 0.2234], ["P", "4a", 0, 0.4471, 0.9404], ["P", "8b", 0.2453, 0.3746, 0.8409], ["P", "8b", 0.2496, 0.0228, 0.1906]], "relaxed_in": "r²SCAN", "starting_structure": "a calculated one from the Materials Project"}, "ground_state": {"method": "r²SCAN", "program": "dft", "energy_above_hull_meV_per_atom": 0, "magnetic_order": "none"}, "notes_on_the_results": {"notes": ["Its lines under 50 cm⁻¹ aren't counted among the strongest, in the shares or in the efficiencies. They lie close to the laser's own line, and their areas go nearly as the inverse square of an unsure frequency. As calculated, and in percent of the strongest line above 50 cm⁻¹, those areas are under 1 at 43 and 18 at 48 cm⁻¹.", "The line at 451 cm⁻¹ is 95% as strong as the strongest, so a small error could make them change places.", "In the vibration at 382 cm⁻¹, with the largest move of an atom taken as 0.1 Å, the first-order changes of length include −0.01 to +0.19 Å for P–P (2.15 to 2.25 Å long, and changing most at 2.25) and −0.09 to 0.00 Å for Ba–P (3.34 to 3.93 Å long, and changing most at 3.48).", "For the three strongest lines above 50 cm⁻¹, the sites with at least 15% of the kinetic energy are: P7 (48%) and P8 (44%) in the A1 line at 382 cm⁻¹; P4 (26%) and P5 (25%) in the A1 line at 451 cm⁻¹; P8 (25%) and P7 (23%) in the B1 line at 120 cm⁻¹. An element's sites are numbered in the structure's order.", "With a least direct gap of only 1.56 eV in r²SCAN, the Raman strengths are rough, and in our test a gap of 1.2 eV gave ZnO the wrong strongest line. They grow fast as a gap narrows, so any error in the gap shows in them, and a laser of 2.33 eV that is near the real gap, or above it, gives other strengths, by resonance."]}, "run_times": {"this_property": ["r²SCAN DFPT Γ-point phonons, permittivity and Born charges with their ground state (22 atoms, 48 k-points, further k-points of its own for the field's response): 2.4 min on 16 vCPUs (AMD EPYC).", "r²SCAN DFPT Raman tensors and χ⁽²⁾ with their ground state (22 atoms, 32 k-points, 196-point k-mesh for the density and further k-points of its own for the field's response): 5.7 min on 16 vCPUs (AMD EPYC).", "Together these used 2.2 vCPU-hours."]}}